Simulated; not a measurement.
{"formula": "PbZrO3", "space_group": "I4/mcm", "property": "surface energy and band edges", "of": {"face": "(1 1 0)", "terminations": ["O, with Zr2O2 at 0.45 Å beneath it as cut", "Pb2O2, with O at 1.61 Å beneath it as cut"]}, "method": {"name": "r²SCAN on a slab, with HSE06 for the band edges that are marked so", "program": "dft", "known_error": "In our tests on ten faces, ionisation energies were on average 0.4 eV off in HSE06 and 0.8 in r²SCAN, and up to 1.1 and 1.7 too low (MgO), and seven faces' affinities 0.3 and 0.4 eV off on average, and up to 0.9 and 1.2; the surface energy is untested."}, "notes": ["The cut breaks 17.4 Pb–O (2.64 to 2.90 Å) and 5.8 Zr–O (2.10 Å) bonds per nm², for the two new faces together.", "The slab's two sides differ, so its energy and stress are their means, and any pair of numbers is in the order of the terminations.", "The slab is bare and stoichiometric. A learned potential (PET-OMat) chose its cut and starting positions, from which r²SCAN relaxed it, with its middle held. A reconstruction may have been missed.", "The remaining notes are on the crystal's structure and ground state.", "The gap in r²SCAN is typically 20 to 30% too narrow, by our tests.", "With spin–orbit coupling a gap in r²SCAN is usually too narrow, so it needn't be nearer the real one than the gap without."], "caution": "Some of these results are doubtful; see the notes after them.", "structure": {"cell": {"a": 5.807, "c": 8.388}, "sites": [["Pb", "4b", 0, 0.5, 0.25], ["Zr", "4c", 0, 0, 0], ["O", "4a", 0, 0, 0.25], ["O", "8h", 0.1956, 0.6956, 0]], "relaxed_in": "r²SCAN", "starting_structure": "a calculated one from the Open Quantum Materials Database", "slab": {"atoms": 50, "thickness_A": 20.5, "surface_cell": {"a": 5.87, "b": 5.87, "gamma": 91.2}}}, "values": {"mean_surface_energy_J_per_m2": null, "ionisation_energy_eV": [5.09, 4.74], "electron_affinity_eV": [2.53, 2.18], "ionisation_energy_hse06_eV": [5.47, 5.08], "electron_affinity_hse06_eV": [2.35, 1.96], "mean_tensile_surface_stress_averaged_over_directions_N_per_m": 0.6, "outer_atoms_move_out_from_slab_middle_A": [{"O": 0.03}, {"O": -0.04, "Pb": 0.02}]}, "ground_state": {"method": "r²SCAN", "program": "dft", "energy_above_hull_meV_per_atom": 56, "magnetic_order": "none"}, "notes_on_the_results": {"notes": ["Relaxed in a learned potential, the crystal would itself distort in this face's cell. That may have lowered the surface energy by up to 0.09 J/m², so it isn't given as a value. The slab's free planes may have distorted too, so its other values are less sure.", "The surface stress isn't converged with thickness: a thinner slab gives 1.1 N/m.", "The values leave out spin–orbit coupling, which takes the crystal's gap from 2.56 to 2.22 eV, and can move both band edges.", "The remaining notes are on the crystal's structure and ground state.", "Another structure of this formula, a measured one (COD 2003071) in space group Pbam, lies 22 meV per atom below the crystal."]}, "run_times": {"this_property": ["The learned potential PET-OMat, first guess at the structure, which DFT may not use (10 atoms): 13 s on 4 vCPUs (AMD EPYC).", "The learned potential PET-OMat, screening and relaxations of candidate slabs, 3 runs (at most 128 atoms): from 2.0 min (1 face) to 9.4 min (12 faces) on 16 vCPUs (AMD EPYC), summing to 14 min.", "r²SCAN single point, 7 runs (cell with vacuum): from 14 s (50 atoms, 16 k-points) to 38 s (100 atoms, 8 k-points) on 16 vCPUs (AMD EPYC), summing to 2.6 min.", "r²SCAN single point, 10 runs: from 8 s (10 atoms, 96 k-points) to 44 s (50 atoms, 16 k-points, cell with vacuum) on 4 vCPUs (AMD EPYC), summing to 3.4 min.", "r²SCAN relaxation in a fixed cell, 8 runs (cell with vacuum): from 11 s (30 atoms, 9 k-points, 7 steps) to 1.9 min (100 atoms, 6 k-points, 13 steps) on 16 vCPUs (AMD EPYC), summing to 4.7 min.", "r²SCAN single point with band energies, 4 runs (cell with vacuum): from 24 s (50 atoms, 16 k-points, bands at 17 k-points) to 2.1 min (100 atoms, 8 k-points, bands at 18 k-points) on 16 vCPUs (AMD EPYC), summing to 4.1 min.", "r²SCAN single point with band energies (10 atoms, 75 k-points, bands at 1 k-point): 6 s on 4 vCPUs (AMD EPYC).", "HSE06 single point with band energies (10 atoms, 75 k-points, bands at 3 k-points): 12 s on 16 vCPUs (AMD EPYC).", "HSE06 single point, 2 runs (30 atoms, 9 k-points, cell with vacuum): 35 to 37 s each on 16 vCPUs (AMD EPYC).", "Together these used 7.3 vCPU-hours.", "These runs were for 4 cuts of its faces together."]}}